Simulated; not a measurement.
{"material": "amorphous SiO₂/largely crystalline HfO₂ with an oxide layer of 75% Lu and 25% Ge", "family": "dipole layers between amorphous silica and largely crystalline hafnia", "design": {"dopant": "Ge", "codopant": "Lu", "share": 75}, "added_cations_1e14_per_cm2": {"Ge": 1.81, "Lu": 5.44}, "method": "Learned potentials made this structure. NEP89 quenched the two films, and PET-MAD relaxed them, and then, with every mass set to 25 u, melted the middle of the stack at 5000 K, held it at 3200 K for 4.5 ps, cooled it to 1400 K in 9 ps and then to 100 K, and relaxed it. r²SCAN at 500 eV (PAW, Γ point, dipole correction) then relaxed it for up to 12 steps, towards 0.12 eV/Å. Atoms tagged 0 stayed where the potentials put them, and those tagged 2 moved as one body. The undoped stacks' and crystalline oxides' values were calculated beforehand in the DFT code, with the same PAW files. A threshold shift is the vacuum step of a blank, which is the same stack with a layer of HfO₂, less this stack's.", "check_against_measurements": "This method missed its check: for six elements, differences between mean shifts were 0.32 V off, where 0.25 was allowed and predicting no change gives 0.44. That supports a large change's direction, and not its size. The other quantities are unchecked. No measured shift was compared for Ge. No measured shift was compared for Lu.", "limits": "There is no silicon channel, gate metal or fixed charge, and the layer was put at the interface by hand. The potentials have no explicit long-range electrostatics. PET-MAD's energies favour large dipoles more than r²SCAN's do, so it probably exaggerates differences between layers. The slab's free faces can set its gap. The melt's height is fixed by an assumed volume for each oxide, which the added thickness mostly repeats.", "note": "This is one small glass. Its step scatters from glass to glass by 0.6 to 1.2 V, depending on the layer, so only the mean of many is a prediction. A state's shares are as the DFT code divides it among the atoms, and another division would give other shares.", "zero_of_the_shifts": "The blank only adds HfO₂ to HfO₂, which should shift nothing, yet its vacuum step lies 0.26 ± 0.05 V from that of the stack with no layer, for an unknown cause. So the zero of these shifts is unsure by about that much, and those from the blank were mostly more negative than the measured ones. This layer's mean shift is negative from the blank and positive from the stack with no layer, so the calculation doesn't show which way it moves a threshold.", "threshold_shift_of_all_cells_V": {"mean": -0.256, "standard_error": 0.082, "cells": 127, "mean_from_the_stack_with_no_layer": 0.015}, "r2SCAN": {"vacuum_step_hafnia_less_silica_eV": -1.164, "slab_gap_eV": 3.836, "highest_filled_state_shares": {"Si": 0.03, "O": 0.91, "Hf": 0.0, "Lu": 0.06, "Ge": 0.0}, "lowest_empty_state_shares": {"Si": 0.01, "O": 0.48, "Hf": 0.49, "Lu": 0.01, "Ge": 0.01}, "threshold_shift_V": 0.768, "largest_force_left_eV_per_angstrom": 0.117, "dopants": {"Ge": {"effective_coordination_number": 4.24, "oxygen_bond_angstrom": 1.787, "share_of_its_oxygens_on_Si": 0.67, "share_of_its_oxygens_on_Hf": 0.56}, "Lu": {"effective_coordination_number": 5.15, "oxygen_bond_angstrom": 2.214, "share_of_its_oxygens_on_Si": 0.71, "share_of_its_oxygens_on_Hf": 0.5}}, "Si_O_Si_bridges": 35, "oxygens_on_one_Si": 27, "O_O_bonds": 0}, "structure_from_the_learned_potentials": {"cell_angstrom": [10.5, 10.5, 30.0], "elements": "Si O O Si Si Si Si O O Si Si O Si O O O O O O Si O O Si O O O O Si O Si O Si O O O O O O Si O O O Si O Si O Si Si O Si O Si Si O O Si O O O O O O O Si O Si O O O O O O O O O O Hf O O O O O O Hf Hf O Hf Hf Hf Hf O Hf O O Hf Hf Hf O O O O O O Hf Hf O O O O O O O Hf O O Hf O O O O O Hf O Hf O O O O O O O Hf O Hf O Hf Hf O O O Hf O Hf Hf O O O O O O Lu O O Ge Lu Ge O Lu O O O O Lu Lu Lu", "tags": "111001111100101010001101100110101000101010111000011100101001101101110101111211211211111112111211211121221121112122111221211122121221121121112211111111111111111111111", "positions_angstrom": [[7.787, 0.291, 14.804], [4.131, 4.691, 10.491], [3.428, 6.722, 12.291], [3.596, 3.694, 6.638], [5.059, 10.08, 8.458], [8.63, 6.318, 16.243], [4.735, 3.858, 15.608], [7.996, 4.353, 13.885], [6.63, 10.456, 13.682], [1.829, 7.23, 11.969], [6.963, 6.134, 8.226], [6.933, 4.547, 8.516], [10.407, 9.359, 11.009], [4.485, 0.013, 5.248], [8.069, 6.386, 12.112], [4.47, 0.942, 7.762], [4.38, 9.666, 12.6], [0.477, 1.61, 7.905], [4.698, 9.013, 7.31], [1.615, 8.083, 7.097], [5.453, 8.02, 13.941], [10.139, 5.766, 9.363], [4.222, 6.594, 6.591], [0.011, 4.264, 11.483], [7.833, 3.445, 10.952], [10.227, 4.294, 7.247], [6.672, 10.283, 8.625], [2.062, 6.941, 16.379], [2.953, 4.179, 12.783], [5.058, 1.201, 6.245], [7.061, 5.859, 16.181], [3.952, 9.093, 5.846], [10.296, 10.473, 9.818], [4.401, 7.62, 5.31], [2.312, 8.982, 5.888], [0.42, 6.954, 7.025], [2.8, 6.112, 17.596], [8.428, 6.353, 7.523], [4.198, 3.266, 9.687], [5.656, 6.439, 7.333], [0.449, 6.819, 12.844], [4.059, 3.789, 8.186], [5.922, 9.242, 12.895], [3.202, 2.145, 10.195], [7.197, 3.246, 9.484], [4.502, 2.638, 5.794], [7.608, 0.792, 7.726], [0.862, 3.185, 7.722], [8.03, 2.126, 8.597], [7.8, 7.547, 10.966], [3.192, 2.298, 18.153], [0.764, 4.911, 10.183], [9.959, 5.845, 7.764], [2.048, 3.235, 6.622], [9.21, 8.293, 10.72], [10.395, 0.1, 8.159], [7.054, 6.995, 9.639], [1.39, 3.783, 9.149], [3.802, 5.15, 5.99], [4.352, 9.84, 9.852], [0.862, 7.979, 16.531], [8.996, 0.065, 7.297], [0.012, 3.689, 14.27], [3.962, 5.19, 12.003], [0.916, 9.347, 7.898], [3.331, 2.688, 13.328], [5.717, 2.659, 9.9], [3.925, 10.173, 15.195], [6.688, 1.162, 6.41], [1.743, 6.058, 10.745], [2.917, 7.122, 7.506], [9.062, 6.78, 14.761], [4.0, 10.32, 20.81], [1.433, 3.673, 20.078], [10.052, 10.372, 18.029], [6.8, 0.204, 24.752], [5.132, 6.526, 16.921], [8.872, 7.169, 17.576], [8.73, 5.98, 23.112], [8.747, 9.554, 14.937], [6.099, 3.153, 15.123], [9.994, 3.94, 22.371], [5.267, 0.521, 18.123], [9.638, 5.271, 12.904], [7.584, 4.746, 19.11], [7.344, 3.152, 17.784], [2.532, 9.408, 19.712], [4.935, 6.826, 20.27], [0.264, 2.243, 21.182], [5.328, 5.781, 23.622], [9.037, 7.846, 20.838], [5.7, 2.286, 21.778], [10.293, 10.079, 12.471], [3.641, 9.372, 23.58], [5.955, 10.029, 19.97], [10.315, 5.784, 21.725], [7.667, 7.559, 22.406], [4.143, 2.517, 20.5], [9.58, 2.127, 16.767], [2.133, 8.411, 13.522], [6.712, 4.782, 24.596], [3.742, 5.13, 19.922], [0.432, 7.481, 22.876], [5.56, 9.823, 23.562], [9.46, 8.617, 18.791], [6.301, 8.311, 20.922], [7.474, 2.647, 22.662], [6.108, 6.102, 21.808], [9.427, 2.09, 19.738], [3.247, 7.747, 21.048], [2.052, 2.444, 22.497], [0.672, 8.612, 19.956], [2.804, 0.515, 22.324], [6.126, 7.851, 23.732], [4.779, 5.448, 15.186], [8.081, 3.04, 15.708], [9.187, 5.302, 20.091], [6.446, 0.236, 21.945], [4.686, 4.067, 22.599], [2.158, 1.635, 12.953], [3.574, 6.512, 24.124], [2.968, 4.011, 21.588], [1.488, 5.787, 15.356], [4.398, 9.632, 17.024], [8.609, 9.238, 23.023], [9.953, 0.772, 22.467], [9.371, 4.824, 16.48], [8.965, 2.368, 24.701], [4.701, 4.09, 17.264], [1.901, 5.606, 22.09], [4.521, 1.258, 23.148], [2.574, 4.128, 18.471], [3.508, 2.999, 14.969], [8.242, 0.896, 23.583], [6.326, 3.857, 20.19], [10.272, 9.244, 21.882], [8.366, 4.023, 23.797], [7.828, 9.781, 19.047], [1.496, 0.608, 20.563], [6.602, 1.482, 19.886], [2.524, 7.639, 22.88], [1.519, 9.57, 22.628], [8.444, 1.217, 18.274], [5.181, 2.493, 18.717], [5.834, 8.291, 16.668], [1.414, 8.629, 11.064], [3.45, 7.704, 15.854], [6.134, 6.184, 18.711], [4.432, 8.471, 18.916], [8.411, 1.7, 14.088], [0.099, 8.671, 14.546], [6.796, 8.607, 11.722], [1.312, 3.508, 16.975], [0.51, 4.409, 15.764], [3.241, 0.405, 11.214], [3.706, 8.778, 14.159], [0.783, 0.305, 15.164], [6.636, 6.119, 13.947], [5.489, 4.96, 12.616], [2.52, 10.009, 17.84], [4.67, 2.096, 12.646], [7.349, 0.967, 16.226], [1.1, 1.095, 17.06], [6.601, 3.034, 12.604], [0.148, 1.401, 13.559]]}, "structure_after_r2SCAN": {"cell_angstrom": [10.5, 10.5, 30.0], "elements": "Si O O Si Si Si Si O O Si Si O Si O O O O O O Si O O Si O O O O Si O Si O Si O O O O O O Si O O O Si O Si O Si Si O Si O Si Si O O Si O O O O O O O Si O Si O O O O O O O O O O Hf O O O O O O Hf Hf O Hf Hf Hf Hf O Hf O O Hf Hf Hf O O O O O O Hf Hf O O O O O O O Hf O O Hf O O O O O Hf O Hf O O O O O O O Hf O Hf O Hf Hf O O O Hf O Hf Hf O O O O O O Lu O O Ge Lu Ge O Lu O O O O Lu Lu Lu", "tags": "111001111100101010001101100110101000101010111000011100101001101101110101111211211211111112111211211121221121112122111221211122121221121121112211111111111111111111111", "positions_angstrom": [[7.639, 0.1, 14.65], [3.981, 4.619, 10.467], [3.328, 6.591, 12.342], [3.596, 3.694, 6.638], [5.059, 10.08, 8.458], [8.539, 6.072, 16.116], [4.662, 3.634, 15.474], [7.874, 4.183, 13.751], [6.413, 10.368, 13.59], [1.735, 7.166, 11.953], [6.963, 6.134, 8.226], [6.933, 4.547, 8.516], [10.354, 9.269, 10.94], [4.485, 0.013, 5.248], [7.96, 6.356, 12.056], [4.47, 0.942, 7.762], [4.235, 9.455, 12.466], [0.477, 1.61, 7.905], [4.698, 9.013, 7.31], [1.615, 8.083, 7.097], [5.398, 7.852, 13.767], [10.114, 5.746, 9.362], [4.222, 6.594, 6.591], [0.008, 4.194, 11.43], [7.855, 3.465, 10.94], [10.227, 4.294, 7.247], [6.672, 10.283, 8.625], [1.967, 6.691, 16.2], [2.837, 4.031, 12.741], [5.058, 1.201, 6.245], [6.976, 5.617, 16.049], [3.952, 9.093, 5.846], [10.275, 10.452, 9.81], [4.401, 7.62, 5.31], [2.312, 8.982, 5.888], [0.42, 6.954, 7.025], [2.699, 5.864, 17.422], [8.428, 6.353, 7.523], [4.157, 3.211, 9.667], [5.656, 6.439, 7.333], [0.294, 6.727, 12.729], [4.059, 3.789, 8.186], [5.797, 9.126, 12.766], [3.172, 2.048, 10.09], [7.203, 3.257, 9.478], [4.502, 2.638, 5.794], [7.608, 0.792, 7.726], [0.862, 3.185, 7.722], [8.03, 2.126, 8.597], [7.75, 7.528, 10.919], [3.139, 2.037, 17.955], [0.747, 4.889, 10.164], [9.959, 5.845, 7.764], [2.048, 3.235, 6.622], [9.171, 8.213, 10.592], [10.395, 0.1, 8.159], [6.983, 6.988, 9.614], [1.39, 3.783, 9.149], [3.802, 5.15, 5.99], [4.362, 9.796, 9.84], [0.755, 7.711, 16.392], [8.996, 0.065, 7.297], [-0.155, 3.481, 14.152], [3.843, 5.064, 11.993], [0.916, 9.347, 7.898], [3.213, 2.525, 13.234], [5.716, 2.688, 9.96], [3.809, 9.927, 15.038], [6.688, 1.162, 6.41], [1.725, 6.033, 10.708], [2.917, 7.122, 7.506], [8.996, 6.552, 14.655], [3.945, 10.015, 20.596], [1.392, 3.376, 19.89], [9.97, 10.111, 17.839], [6.759, -0.092, 24.555], [5.04, 6.297, 16.798], [8.767, 6.901, 17.458], [8.689, 5.684, 22.914], [8.54, 9.313, 14.73], [6.012, 2.917, 14.971], [9.953, 3.644, 22.173], [5.209, 0.241, 17.956], [9.497, 5.136, 12.783], [7.526, 4.48, 18.93], [7.261, 2.9, 17.613], [2.481, 9.086, 19.521], [4.891, 6.532, 20.096], [0.226, 1.944, 20.98], [5.286, 5.484, 23.424], [8.951, 7.589, 20.633], [5.663, 2.01, 21.582], [10.167, 9.914, 12.415], [3.599, 9.076, 23.382], [5.911, 9.751, 19.79], [10.278, 5.477, 21.54], [7.625, 7.262, 22.208], [4.097, 2.225, 20.312], [9.498, 1.89, 16.589], [1.991, 8.265, 13.417], [6.671, 4.486, 24.398], [3.694, 4.844, 19.739], [0.391, 7.185, 22.678], [5.519, 9.527, 23.364], [9.398, 8.358, 18.613], [6.22, 8.033, 20.749], [7.433, 2.351, 22.465], [6.061, 5.801, 21.614], [9.386, 1.799, 19.54], [3.204, 7.445, 20.862], [2.011, 2.148, 22.299], [0.61, 8.332, 19.769], [2.763, 0.219, 22.127], [6.084, 7.555, 23.534], [4.688, 5.225, 15.066], [8.004, 2.844, 15.553], [9.135, 5.024, 19.91], [6.404, -0.06, 21.747], [4.645, 3.771, 22.401], [2.027, 1.496, 12.851], [3.532, 6.216, 23.926], [2.925, 3.71, 21.397], [1.399, 5.533, 15.176], [4.311, 9.389, 16.844], [8.567, 8.942, 22.826], [9.911, 0.476, 22.27], [9.288, 4.592, 16.364], [8.923, 2.072, 24.504], [4.634, 3.842, 17.128], [1.859, 5.31, 21.892], [4.479, 0.962, 22.951], [2.526, 3.872, 18.278], [3.415, 2.781, 14.871], [8.201, 0.6, 23.385], [6.288, 3.58, 20.015], [10.23, 8.944, 21.696], [8.325, 3.727, 23.599], [7.76, 9.511, 18.86], [1.449, 0.321, 20.371], [6.552, 1.206, 19.699], [2.482, 7.343, 22.682], [1.477, 9.274, 22.43], [8.358, 0.946, 18.08], [5.123, 2.214, 18.528], [5.744, 8.046, 16.468], [1.358, 8.564, 10.994], [3.345, 7.452, 15.654], [6.084, 5.92, 18.551], [4.334, 8.127, 18.682], [8.297, 1.491, 13.941], [-0.059, 8.477, 14.416], [6.778, 8.643, 11.61], [1.219, 3.271, 16.832], [0.416, 4.175, 15.629], [3.13, 0.311, 11.134], [3.617, 8.52, 14.002], [0.661, 0.062, 15.055], [6.539, 5.956, 13.838], [5.38, 4.785, 12.541], [2.445, 9.748, 17.678], [4.532, 1.927, 12.528], [7.258, 0.743, 16.098], [1.021, 0.854, 16.928], [6.493, 2.853, 12.475], [0.034, 1.22, 13.489]]}, "run_times": ["melt and quench of 2 cells with the learned potential PET-MAD, 64 runs (165 atoms): 2,014 to 6,081 s each on 4 vCPUs (AMD EPYC, Intel Xeon).", "r²SCAN relaxation, 128 runs (165 atoms): 111 to 1,196 s each on 16 vCPUs (AMD EPYC, Intel Xeon).", "HSE06 single point, 4 runs (165 atoms): 721 to 975 s each on 16 vCPUs (AMD EPYC, Intel Xeon)."]}